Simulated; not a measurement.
{"formula": "MgZn(SO4)2", "space_group": "P2_1/c", "property": "Seebeck coefficient against doping and temperature", "of": {"carriers": "holes"}, "method": {"name": "Boltzmann equation at a constant relaxation time, on r²SCAN's bands with spin–orbit coupling", "program": "The DFT code and BoltzTraP2 26.3.1", "known_error": "In our only tests with gaps over 1 eV in r²SCAN, on three oxides and TiCoSb, whose gaps reach 2.2 eV, it fell short of all 14 measured coefficients, typically by a third. Our checks add no k-points between the lines that a note describes, so a value can occasionally be off by several times what they show, above all where many bands cross near an edge, as in a supercell."}, "notes": ["Each mass is that of one parabolic band with as many holes and the same conductivity or Seebeck coefficient.", "The values without an axis are for grains of all orientations side by side. In so low a symmetry the axes are the conductivity's principal ones, which are found anew at each doping and temperature.", "While one sign of carrier conducts, the coefficient depends on how the relaxation time changes with energy, and not on its length. The second set of values has scattering in proportion to the density of states, which in doped crystals missed measurements by more, nearly always falling short, and sometimes had the wrong sign.", "Doping only moves the Fermi level in the static crystal's bands, which is crude at 10²¹ per cm³. Phonon drag and polarons are left out, and whether the crystal can be so doped or so heated isn't calculated.", "The remaining notes are on the crystal's structure and ground state.", "The gap in r²SCAN is typically 20 to 30% too narrow, by our tests."], "caution": "Some of these results are doubtful; see the notes after them.", "structure": {"cell": {"a": 4.77, "b": 8.606, "c": 8.081, "beta": 124.26}, "sites": [["Mg", "2a", 0, 0, 0], ["Zn", "2d", 0.5, 0, 0.5], ["S", "4e", 0.2817, 0.1784, 0.7535], ["O", "4e", -0.0063, 0.1248, 0.7611], ["O", "4e", 0.2334, 0.1218, 0.5674], ["O", "4e", 0.2898, 0.1473, 0.2461], ["O", "4e", 0.399, 0.6276, 0.5671]], "relaxed_in": "r²SCAN", "starting_structure": "a guess, made by putting other elements into another crystal's structure, and relaxing or resizing it with learned potentials"}, "values": {"net_doping_per_cm3": [1e+18, 1e+19, 1e+20, 1e+21], "seebeck_coefficient_microvolt_per_K": {"300 K": [781, 582, 385, 195], "600 K": [834, 635, 437, 237], "900 K": [859, 660, 462, 262]}, "seebeck_coefficient_with_scattering_by_density_of_states_microvolt_per_K": {"300 K": [702, 504, 309, 146], "600 K": [803, 604, 407, 214], "900 K": [841, 643, 445, 247]}, "seebeck_coefficient_by_axis_microvolt_per_K": {"best conducting": {"300 K": [796, 598, 400, 203], "600 K": [830, 632, 433, 232], "900 K": [847, 649, 450, 249]}, "second": {"300 K": [770, 571, 375, 190], "600 K": [840, 642, 444, 247], "900 K": [873, 674, 476, 277]}, "third": {"300 K": [764, 566, 369, 177], "600 K": [822, 624, 426, 227], "900 K": [852, 654, 456, 257]}}, "conductivity_over_relaxation_time_1e18_per_ohm_m_s": {"300 K": [0.0075, 0.075, 0.74, 7.0], "600 K": [0.0056, 0.056, 0.56, 5.3], "900 K": [0.0043, 0.043, 0.43, 4.2]}, "conductivity_over_relaxation_time_by_axis_1e18_per_ohm_m_s": {"best conducting": {"300 K": [0.01, 0.1, 1.0, 10], "600 K": [0.0079, 0.079, 0.79, 7.6], "900 K": [0.0059, 0.059, 0.59, 5.7]}, "second": {"300 K": [0.0093, 0.093, 0.92, 8.3], "600 K": [0.0069, 0.069, 0.68, 6.6], "900 K": [0.0056, 0.056, 0.56, 5.4]}, "third": {"300 K": [0.003, 0.03, 0.29, 2.6], "600 K": [0.002, 0.02, 0.2, 1.8], "900 K": [0.0015, 0.015, 0.15, 1.4]}}, "fermi_level_below_the_valence_band_top_eV": {"300 K": [-0.17, -0.11, -0.05, 0.02], "600 K": [-0.39, -0.28, -0.16, -0.03], "900 K": [-0.64, -0.46, -0.28, -0.1]}, "conductivity_mass_in_electron_masses": {"300 K": [3.8, 3.8, 3.8, 4.0], "600 K": [5.0, 5.0, 5.1, 5.3], "900 K": [6.5, 6.5, 6.5, 6.8]}, "seebeck_mass_in_electron_masses": {"300 K": [9.3, 9.3, 9.3, 9.2], "600 K": [7.0, 7.0, 6.9, 6.6], "900 K": [5.6, 5.6, 5.6, 5.4]}, "highest_power_factor_over_relaxation_time_1e10_W_per_m_K2_s": {"300 K": 27, "600 K": 30, "900 K": 29}, "doping_at_that_power_factor_per_cm3": {"300 K": 1e+21, "600 K": 1e+21, "900 K": 1e+21}, "seebeck_coefficient_at_that_power_factor_microvolt_per_K": {"300 K": 195, "600 K": 237, "900 K": 262}, "gap_of_these_bands_eV": 5.55}, "ground_state": {"method": "r²SCAN", "program": "dft", "energy_above_hull_meV_per_atom": 2, "magnetic_order": "none"}, "notes_on_the_results": {"notes": ["The bands have a gap of 5.55 eV, against a gap of 5.55 eV without spin–orbit coupling.", "Within 0.3 eV of their top, the valence bands have maxima at the zone-boundary point k = (0, 0, 0.5) (one valley, shared by 2 bands), at the zone-boundary point k = (0.5, 0.5, −0.5) (one valley, shared by 2 bands, 0.03 eV lower), at the zone-boundary point k = (0.5, 0, 0) (one valley, 0.13 eV lower) and at a point near k = (0.31, 0, −0.04) (2 valleys, 0.29 eV lower). Here k is in the reciprocal axes of the conventional cell. Valleys with a barrier of under 15 meV between them count as one. Where two bands cross, the interpolation can make the crossing look like a valley.", "The sums count the calculated bands' states within 1.2 eV of the band edges, with BoltzTraP2's limit on the Fermi function's argument (fd._FD_XMAX) set to 60. For the second set, our script finds the mean squared velocity at each energy in bins of 0.005 meV, on up to eight randomly shifted k-meshes.", "BoltzTraP2 interpolated the bands from 702 k-points that symmetry leaves distinct, and misses further points near the edges by about 1 meV. The crystal's lattice planes lie up to 8.6 Å apart, so each k-point near a band edge was put on a line of 12 across the zone, at right angles to those planes. As a check, the sums were repeated with lines of half as many, and with a Fourier series that is smoother from one line to the next, each time with other random shifts. That changes the given tables of Seebeck coefficients and conductivities by 1% or less, with a coefficient's size taken as at least 86 μV/K and at most 500.", "The highest power factor is sought among the dopings of 10¹⁷ to 10²¹ per cm³ that give the coefficient the carriers' own sign, and leave the Fermi level within 0.5 eV of the gap. At 300, 600 and 900 K it is still rising at one of those limits."]}, "run_times": {"this_property": ["r²SCAN+SOC single point with band energies, 3 runs (24 atoms, 36 k-points): from 24 s (bands at 52 k-points) to 65 s (bands at 190 k-points) on 16 vCPUs (AMD EPYC), summing to 2.0 min.", "r²SCAN+SOC single point with band energies, 2 runs (24 atoms, 36 k-points): 3.5 min (bands at 233 k-points) and 3.5 min (bands at 232 k-points) on 16 vCPUs (Intel Xeon).", "BoltzTraP2, band interpolation and Boltzmann transport, 3 runs (24 atoms, 14 bands): from 20 s (702 irreducible k-points) to 22 s (432 irreducible k-points) on 4 vCPUs (Intel Xeon), summing to 64 s.", "BoltzTraP2, band interpolation and search for valleys (24 atoms, 14 bands, 243 irreducible k-points): 2 s on 4 vCPUs (Intel Xeon).", "Together these used 2.5 vCPU-hours."]}}